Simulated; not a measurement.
{"formula": "C2H7N4NaO2", "space_group": "Pnma", "property": "dielectric response", "method": {"name": "r²SCAN perturbation theory for the field, and r²SCAN+rVV10 finite displacements for the vibrations, at 0 K", "program": "dft", "known_error": "In our tests against measurements, in r²SCAN, electronic permittivities of main-group and closed-shell compounds were typically 4% too high (65 crystals), but no tested crystal was molecular or hydrogen-bonded."}, "notes": ["Harmonic stretches of bonds to H lie several per cent above the real ones.", "The indices and the reflectance, at normal incidence, hold well below the gap and above the vibrations, and the polarisability is by Clausius and Mossotti's relation. A single permittivity is a mean over directions, and the single index and the reflectance follow from the mean electronic permittivity. The principal indices are listed lowest first, and the birefringence is their spread.", "Tensors have x along a and y in the plane of a and b, and a Born tensor is that of the atom at its site's listed position, with a row for each direction of the field. An element's sites are numbered in the structure's order.", "The listed frequencies are harmonic, at Γ and transverse, with each degenerate set given once, and a negative one is imaginary. Stability away from Γ wasn't calculated.", "The remaining notes are on the crystal's structure and ground state.", "The gap in r²SCAN+rVV10 is typically 20 to 30% too narrow, by our tests."], "values": {"static_permittivity": null, "electronic_permittivity": 2.43, "ionic_permittivity": null, "refractive_index": 1.56, "principal_refractive_indices": [1.461, 1.597, 1.609], "birefringence": 0.148, "reflectance_below_the_gap": 0.047, "electronic_polarisability_Å3_per_formula_unit": 10.6, "static_permittivity_tensor": null, "electronic_permittivity_tensor": [[2.59, 0, 0], [0, 2.14, 0], [0, 0, 2.55]], "born_charges_e": [{"site": "Na", "mean": 1.14, "tensor": [[1.11, 0, -0.12], [0, 1.09, 0], [-0.13, 0, 1.22]]}, {"site": "C1", "mean": 0.42, "tensor": [[0.81, 0, 0.14], [0, 0.15, 0], [-0.08, 0, 0.28]]}, {"site": "C2", "mean": -0.02, "tensor": [[-0.19, 0, 0.06], [0, 0.08, 0], [-0.02, 0, 0.06]]}, {"site": "O", "mean": -1.1, "tensor": [[-1.03, 0.04, -0.31], [-0.01, -0.88, -0.04], [-0.25, -0.06, -1.4]]}, {"site": "N1", "mean": -0.56, "tensor": [[-0.78, 0, -0.07], [0, -0.3, 0], [0.38, 0, -0.6]]}, {"site": "N2", "mean": -0.39, "tensor": [[-0.38, 0, -0.57], [0, -0.47, 0], [-0.6, 0, -0.33]]}, {"site": "N3", "mean": -0.24, "tensor": [[-0.2, 0, 0.5], [0, -0.31, 0], [0.41, 0, -0.22]]}, {"site": "N4", "mean": -0.62, "tensor": [[-0.47, 0, 0.1], [0, -0.48, 0], [0.51, 0, -0.89]]}, {"site": "H1", "mean": 0.05, "tensor": [[0.09, 0, -0.08], [0, 0.11, 0], [0.03, 0, -0.06]]}, {"site": "H2", "mean": 0.59, "tensor": [[0.39, -0.14, 0.18], [-0.13, 0.49, -0.26], [0.21, -0.33, 0.89]]}, {"site": "H3", "mean": 0.05, "tensor": [[0.05, -0.11, -0.01], [-0.03, 0, -0.06], [-0.02, -0.04, 0.09]]}, {"site": "H4", "mean": 0.58, "tensor": [[0.6, 0.21, 0.32], [0.13, 0.45, 0.2], [0.22, 0.23, 0.68]]}], "infrared_active_frequencies_cm-1": [-95, 87, 99, 118, 128, 128, 131, 145, 156, 169, 172, 174, 191, 200, 204, 207, 226, 249, 253, 279, 293, 305, 380, 384, 570, 638, 646, 661, 694, 695, 711, 711, 714, 740, 763, 764, 810, 1007, 1010, 1047, 1060, 1061, 1095, 1096, 1127, 1128, 1155, 1157, 1237, 1237, 1396, 1396, 1402, 1403, 1459, 1483, 1486, 1508, 1508, 1638, 1700, 1714, 3056, 3056, 3125, 3144, 3144, 3407, 3445, 3456, 3499, 3541, 3547], "permittivity_that_each_adds": null, "other_optical_frequencies_cm-1": [-100, -81, -75, 44, 66, 79, 91, 96, 96, 104, 108, 109, 113, 115, 117, 121, 123, 134, 134, 143, 145, 146, 157, 161, 172, 183, 194, 196, 198, 200, 205, 206, 216, 227, 230, 231, 235, 259, 279, 290, 307, 308, 312, 385, 385, 569, 587, 587, 637, 651, 660, 667, 684, 700, 705, 714, 715, 725, 729, 732, 735, 736, 736, 761, 762, 763, 771, 818, 1018, 1019, 1047, 1050, 1050, 1062, 1063, 1095, 1096, 1135, 1136, 1153, 1155, 1234, 1235, 1379, 1380, 1399, 1400, 1453, 1453, 1457, 1477, 1478, 1511, 1513, 1631, 1632, 1639, 1700, 1710, 3055, 3056, 3125, 3125, 3125, 3145, 3145, 3401, 3401, 3407, 3448, 3454, 3494, 3494, 3498, 3533, 3577], "highest_polar_longitudinal_frequency_cm-1": 3593}, "structure": {"cell": {"a": 6.833, "b": 6.748, "c": 12.01}, "sites": [["Na", "4c", 0.1331, 0.25, 0.2241], ["C", "4c", 0.1182, 0.25, 0.518], ["C", "4c", 0.3339, 0.25, 0.5282], ["O", "8d", 0.1263, 0.5098, 0.7796], ["N", "4c", 0.0169, 0.25, 0.4228], ["N", "4c", 0.3163, 0.25, 0.938], ["N", "4c", 0.3284, 0.25, 0.0469], ["N", "4c", 0.4974, 0.25, 0.8946], ["H", "4c", 0.3751, 0.25, 0.6157], ["H", "8d", 0.0777, 0.0789, 0.7212], ["H", "8d", 0.1028, 0.6197, -0.0115], ["H", "8d", 0.1755, 0.0778, 0.8379]], "relaxed_in": "r²SCAN+rVV10", "starting_structure": "a measured one from the Crystallography Open Database"}, "ground_state": {"method": "r²SCAN+rVV10", "program": "dft", "energy_above_hull_meV_per_atom": 155, "magnetic_order": "none"}, "notes_on_the_results": {"notes": ["The static permittivity is too unsure to count as a result. A vibration at Γ is imaginary, at 100i cm⁻¹, so in r²SCAN+rVV10 the crystal would distort, unless zero-point motion or heat holds it. The ions' response holds only at a minimum. Moving the atoms along the vibration at 100i cm⁻¹ would lower the space group to P2_12_12_1. From the electrons and the real vibrations alone, the static permittivity would be 4.02 along a, 4.07 along b and 3.99 along c, with a mean of 4.03.", "The lowest optical vibration's kinetic energy is 95% H, and the highest one's 93% H.", "By site, the lowest vibration's kinetic energy is 69% H3 and 25% H1.", "The structure's symmetry forbids piezoelectricity.", "The remaining notes are on the crystal's structure and ground state.", "Its volume ends 7% smaller than in the measured structure from which it began. The calculation leaves out thermal and zero-point expansion."]}, "run_times": {"this_property": ["r²SCAN+rVV10 finite-difference Γ-point phonons with their ground state (64 atoms, 18 k-points): 9.8 min on 16 vCPUs (Intel Xeon).", "r²SCAN DFPT permittivity and Born charges with their ground state (64 atoms, 18 k-points, further k-points of its own for the field's response): 24 s on 16 vCPUs (Intel Xeon).", "Together these used 2.7 vCPU-hours."]}}